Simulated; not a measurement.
{"formula": "FeP3O9", "space_group": "Cc", "property": "band gap", "method": {"name": "HSE06, without phonons or spin–orbit coupling", "program": "dft", "known_error": "In our tests on 44 magnetic insulators of 3d metals, HSE06 missed the measured gap, mostly an edge of absorption, by 0.7 eV on average, and was usually too wide."}, "notes": ["Excitations within a partly filled d shell can absorb light far below this gap.", "Coordinates of k are in the reciprocal axes of the conventional cell.", "The remaining notes are on the crystal's structure and ground state.", "r²SCAN+U can choose the wrong magnetic order, or give one to a crystal that really has none."], "structure": {"cell": {"a": 13.205, "b": 19.171, "c": 9.456, "beta": 126.96}, "sites": [["Fe", "4a", 0, 0.0786, 0], ["Fe", "4a", 0.0022, 0.4108, 0.0027], ["Fe", "4a", 0.4811, 0.2564, 0.9662], ["P", "4a", 0.1295, 0.1949, 0.3043], ["P", "4a", 0.131, 0.1365, 0.8134], ["P", "4a", 0.1442, 0.4728, 0.8358], ["P", "4a", 0.2245, 0.3552, 0.708], ["P", "4a", 0.2522, 0.3136, 0.256], ["P", "4a", 0.266, 0.0206, 0.7769], ["P", "4a", 0.3479, 0.1379, 0.6556], ["P", "4a", 0.352, 0.1989, 0.1529], ["P", "4a", 0.3627, 0.469, 0.6765], ["O", "4a", 0.0184, 0.2132, 0.3006], ["O", "4a", 0.0314, 0.1084, 0.8261], ["O", "4a", 0.0477, 0.4644, 0.8683], ["O", "4a", 0.0883, 0.1688, 0.6427], ["O", "4a", 0.1004, 0.1622, 0.1405], ["O", "4a", 0.1265, 0.4691, 0.2187], ["O", "4a", 0.1294, 0.3073, 0.565], ["O", "4a", 0.1329, 0.3365, 0.0843], ["O", "4a", 0.1511, 0.0141, 0.1232], ["O", "4a", 0.1523, 0.401, 0.761], ["O", "4a", 0.2168, 0.1435, 0.4647], ["O", "4a", 0.2163, 0.1912, 0.9675], ["O", "4a", 0.2209, 0.26, 0.3548], ["O", "4a", 0.232, 0.0772, 0.8652], ["O", "4a", 0.2622, 0.4079, 0.6158], ["O", "4a", 0.2813, 0.4763, 0.021], ["O", "4a", 0.3329, 0.0625, 0.709], ["O", "4a", 0.3348, 0.2712, 0.2159], ["O", "4a", 0.3383, 0.3672, 0.3875], ["O", "4a", 0.3399, 0.3254, 0.8723], ["O", "4a", 0.3546, 0.1903, 0.7773], ["O", "4a", 0.3654, 0.0225, 0.4297], ["O", "4a", 0.3743, 0.1428, 0.2775], ["O", "4a", 0.3958, 0.5013, 0.3451], ["O", "4a", 0.4514, 0.21, 0.1268], ["O", "4a", 0.4544, 0.1377, 0.6417], ["O", "4a", 0.4718, 0.4462, 0.6792]], "relaxed_in": "r²SCAN+U (U = 2.5 eV on Fe)", "starting_structure": "a measured one from the Crystallography Open Database"}, "values": {"band_gap_eV": 4.27, "gap_type": "direct", "valence_top_at": "zone-boundary point k = (0, 0, 0.5)", "conduction_bottom_at": "zone-boundary point k = (0, 0, 0.5)", "least_direct_gap_eV": 4.27, "sizes_of_the_largest_moments_within_atomic_spheres_μB": {"Fe": 4.14}}, "ground_state": {"method": "r²SCAN+U", "program": "dft", "energy_above_hull_meV_per_atom": 0, "band_gap_eV": 3.1, "magnetic_order": "antiferromagnetic"}, "notes_on_the_results": {"notes": ["The conduction bands are as low at Γ, to within 0.01 eV."]}, "run_times": {"this_property": ["HSE06 single point with band energies (78 atoms, 6 k-points, bands at 4 k-points, spin-polarised): 3.1 min on 32 vCPUs (AMD EPYC)."]}}